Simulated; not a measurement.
{"material": "amorphous SiO₂/largely crystalline HfO₂ with an oxide layer of Dy, at 3.6×10¹⁴ cations/cm²", "family": "thinner and thicker dipole layers between amorphous silica and largely crystalline hafnia", "design": {"dopant": "Dy", "codopant": null, "share": 50, "cations": 4}, "added_cations_1e14_per_cm2": {"Dy": 3.63}, "method": "Learned potentials made this structure. NEP89 quenched the two films, and PET-MAD relaxed them, and then, with every mass set to 25 u, melted the middle of the stack at 5000 K, held it at 3200 K for 4.5 ps, cooled it to 1400 K in 9 ps and then to 100 K, and relaxed it. r²SCAN in our DFT code at 500 eV (PAW, Γ point, dipole correction) then relaxed it for up to 12 steps, towards 0.12 eV/Å. Atoms tagged 0 stayed where the potentials put them, and those tagged 2 moved as one body. The undoped stacks' and crystalline oxides' values were calculated beforehand in our DFT code, with the same PAW files. A threshold shift is the vacuum step of a blank, which is the same stack with a layer of HfO₂, less this stack's. The learned potential is poor for open 4f shells, so it melted Y in place of Dy, and only the DFT relaxation tells the two apart. There Dy is trivalent, with its 4f electrons held in the core, so their levels are left out of the gap. The blank's layer has as many cations as this one. What HSE06 adds to the blank is taken from a blank with eight. No cell was tested for whether bonds still join the silica to the hafnia.", "check_against_measurements": "At this dose the method failed its check. With La, Al and Y, mean shifts from the blank were 0.165 V off, where predicting no shift gives 0.166, though the three came out in the measured order. From the stack with no layer, which wasn't the check's zero, they were 0.05 V off. The measured values were interpolated or scaled from other doses, and the other elements and quantities are unchecked at this one. Measured with Dy alone, in other stacks: about −0.25 V from a 1 nm cap, of which an unknown share reached the interface (Van Elshocht et al., Journal of Vacuum Science and Technology B 27, 209, 2009).", "limits": "There is no silicon channel, gate metal or fixed charge, and the layer was put at the interface by hand. The potentials have no explicit long-range electrostatics. PET-MAD's energies favour large dipoles more than r²SCAN's do, so it probably exaggerates differences between layers. The slab's free faces can set its gap. The melt's height is fixed by an assumed volume for each oxide, which the added thickness mostly repeats.", "note": "This is one small glass. Its step scatters from glass to glass by 0.6 to 1.2 V, depending on the layer, so only the mean of many is a prediction. A state's shares are as our DFT code divides it among the atoms, and another division would give other shares.", "caution": "Some of these results are doubtful; see the notes after them.", "zero_of_the_shifts": "The blank only adds HfO₂ to HfO₂, which should shift nothing, yet its vacuum step lies 0.21 ± 0.05 V from that of the stack with no layer, for an unknown cause. So the zero of these shifts is unsure by about that much, and those from the blank were mostly more negative than the measured ones. This layer's mean shift is negative from the blank and positive from the stack with no layer, so the calculation doesn't show which way it moves a threshold.", "threshold_shift_of_all_cells_V": {"mean": -0.096, "standard_error": 0.072, "cells": 127, "mean_from_the_stack_with_no_layer": 0.116}, "r2SCAN": {"vacuum_step_hafnia_less_silica_eV": -2.961, "slab_gap_eV": 3.464, "highest_filled_state_shares": {"Si": 0.02, "O": 0.96, "Hf": 0.0, "Dy": 0.01}, "lowest_empty_state_shares": {"Si": 0.0, "O": 0.41, "Hf": 0.58, "Dy": 0.0}, "threshold_shift_V": 1.605, "largest_force_left_eV_per_angstrom": 0.089, "dopants": {"Dy": {"effective_coordination_number": 4.94, "oxygen_bond_angstrom": 2.262, "share_of_its_oxygens_on_Si": 0.81, "share_of_its_oxygens_on_Hf": 0.67}}, "Si_O_Si_bridges": 39, "oxygens_on_one_Si": 18, "O_O_bonds": 0}, "structure_from_the_learned_potentials": {"cell_angstrom": [10.5, 10.5, 28.0], "elements": "Si Si O O O O Si Si O Si Si Si O O Si O O O O O Si Si Si O Si Si O O Si Si O Si O O O O O Si Si O O O O O O O O O O O Si O Si O O O Si O O O Si O O O O O O O O Si Si O O O O O O O O Hf Hf O Hf Hf O O Hf O O Hf Hf O O O Hf O O O O O O O Hf O O Hf Hf Hf Hf O O Hf Hf O O O Hf Hf O O O O O O Hf O O Hf Hf O O O O Hf O O Hf O O O Hf O Hf O O Dy Dy O Dy O Dy O O O", "tags": "0101000101110111110101010110000011101111000110111011010110100001100110101222221122222221122112121212111111122221122122211121221212122111112211111111111111", "positions_angstrom": [[0.085, 1.847, 6.336], [1.079, 8.216, 9.4], [5.733, 1.923, 8.998], [2.653, 3.689, 12.428], [9.48, 2.924, 5.704], [9.494, 8.159, 6.276], [8.336, 3.964, 6.331], [10.311, 6.616, 14.742], [6.788, 7.422, 6.046], [3.31, 2.511, 11.558], [6.995, 1.792, 9.997], [2.31, 10.12, 11.665], [6.843, 3.628, 5.757], [6.268, 7.299, 14.052], [4.725, 8.306, 11.329], [4.209, 7.196, 12.449], [4.002, 8.591, 14.721], [1.263, 6.727, 14.101], [8.656, 5.58, 6.227], [7.79, 8.922, 15.541], [0.212, 9.227, 6.627], [0.332, 1.398, 15.474], [4.4, 2.756, 8.603], [8.238, 5.835, 10.508], [8.275, 7.118, 6.708], [8.774, 7.214, 9.812], [1.445, 9.201, 10.622], [4.267, 8.167, 5.264], [3.259, 9.254, 6.014], [3.869, 7.798, 8.383], [1.657, 8.867, 5.903], [5.261, 3.991, 6.018], [8.787, 4.298, 12.586], [10.125, 5.112, 15.38], [10.306, 7.618, 16.093], [4.216, 2.88, 5.393], [3.847, 9.635, 11.467], [5.164, 1.877, 14.013], [7.658, 7.437, 14.833], [3.727, 3.08, 10.055], [1.594, 2.156, 5.786], [10.28, 0.24, 6.14], [2.362, 7.375, 8.811], [4.712, 7.832, 9.772], [1.803, 9.848, 13.153], [8.092, 7.309, 8.328], [8.395, 1.482, 9.232], [2.341, 1.215, 11.31], [7.216, 3.241, 10.759], [3.715, 9.208, 7.585], [8.489, 4.285, 11.015], [8.42, 8.634, 10.52], [5.203, 6.975, 5.943], [7.729, 6.134, 15.81], [8.313, 3.641, 7.912], [6.696, 2.481, 14.161], [7.488, 9.581, 11.463], [0.012, 2.103, 7.937], [10.406, 7.147, 9.751], [4.516, 6.73, 7.383], [3.172, 1.799, 6.064], [5.078, 5.465, 5.318], [3.427, 1.845, 7.674], [2.719, 7.578, 16.905], [9.705, 3.643, 10.096], [3.462, 0.288, 5.507], [4.916, 3.97, 7.63], [6.814, 0.444, 10.862], [8.248, 10.034, 12.796], [9.313, 2.744, 8.805], [4.64, 7.24, 14.02], [0.502, 9.185, 8.245], [6.227, 8.616, 11.762], [4.284, 4.203, 20.923], [1.807, 2.448, 22.681], [4.616, 5.953, 22.735], [9.866, 2.445, 22.735], [1.807, 5.95, 22.681], [5.506, 1.091, 16.916], [9.269, 5.777, 17.335], [3.173, 9.45, 21.208], [7.056, 9.451, 22.679], [5.761, 7.699, 22.309], [0.51, 4.195, 22.31], [4.284, 0.701, 20.924], [1.756, 7.7, 20.722], [0.509, 7.696, 22.309], [5.456, 0.315, 14.54], [8.175, 0.626, 17.058], [0.512, 0.696, 22.31], [8.424, 9.448, 21.208], [4.111, 5.964, 14.918], [3.003, 6.003, 19.019], [9.536, 0.697, 20.923], [4.267, 2.698, 17.134], [7.006, 7.696, 20.722], [2.734, 2.426, 18.756], [1.807, 9.448, 22.681], [10.4, 3.92, 17.954], [7.058, 5.951, 22.682], [7.978, 3.992, 16.995], [2.917, 9.412, 19.153], [6.654, 4.315, 18.637], [5.643, 6.106, 18.737], [5.562, 2.576, 18.859], [1.737, 7.763, 18.589], [1.691, 4.432, 18.572], [3.172, 5.952, 21.208], [5.759, 0.699, 22.31], [4.615, 9.449, 22.734], [7.054, 2.448, 22.68], [4.776, 9.743, 16.296], [9.241, 9.304, 17.134], [9.867, 5.946, 22.732], [1.756, 4.199, 20.725], [5.461, 7.783, 16.825], [8.423, 2.446, 21.209], [8.423, 5.947, 21.207], [4.613, 2.452, 22.736], [8.113, 9.613, 19.054], [0.485, 6.208, 18.436], [0.488, 1.438, 17.186], [9.534, 4.195, 20.924], [8.148, 2.381, 19.114], [3.173, 2.451, 21.208], [7.006, 0.698, 20.723], [8.99, 7.115, 13.89], [5.758, 4.2, 22.311], [9.179, 2.456, 17.435], [7.004, 4.2, 20.725], [10.424, 10.312, 15.36], [1.756, 0.701, 20.723], [9.534, 7.698, 20.92], [6.622, 7.892, 18.624], [8.244, 5.582, 19.09], [0.507, 9.408, 18.192], [6.702, 0.774, 18.615], [4.172, 2.696, 15.053], [4.285, 7.701, 20.921], [9.866, 9.446, 22.734], [1.912, 0.48, 18.429], [1.454, 2.258, 14.816], [4.237, 6.156, 17.062], [5.571, 9.614, 18.424], [2.759, 4.378, 16.874], [1.756, 8.793, 14.914], [7.794, 0.494, 14.547], [5.33, 4.349, 17.01], [2.377, 4.236, 14.397], [2.978, 0.071, 16.741], [8.126, 4.151, 14.54], [9.35, 2.201, 15.294], [4.601, 1.99, 12.494], [8.403, 7.614, 17.759]]}, "structure_after_r2SCAN": {"cell_angstrom": [10.5, 10.5, 28.0], "elements": "Si Si O O O O Si Si O Si Si Si O O Si O O O O O Si Si Si O Si Si O O Si Si O Si O O O O O Si Si O O O O O O O O O O O Si O Si O O O Si O O O Si O O O O O O O O Si Si O O O O O O O O Hf Hf O Hf Hf O O Hf O O Hf Hf O O O Hf O O O O O O O Hf O O Hf Hf Hf Hf O O Hf Hf O O O Hf Hf O O O O O O Hf O O Hf Hf O O O O Hf O O Hf O O O Hf O Hf O O Dy Dy O Dy O Dy O O O", "tags": "0101000101110111110101010110000011101111000110111011010110100001100110101222221122222221122112121212111111122221122122211121221212122111112211111111111111", "positions_angstrom": [[0.085, 1.847, 6.336], [1.058, 8.186, 9.376], [5.733, 1.923, 8.998], [2.49, 3.659, 12.314], [9.48, 2.924, 5.704], [9.494, 8.159, 6.276], [8.336, 3.964, 6.331], [10.109, 6.536, 14.561], [6.788, 7.422, 6.046], [3.178, 2.505, 11.44], [6.992, 1.786, 9.992], [2.244, 10.131, 11.586], [6.843, 3.628, 5.757], [6.059, 7.113, 13.928], [4.677, 8.338, 11.279], [4.076, 7.162, 12.285], [3.81, 8.48, 14.565], [1.06, 6.671, 13.921], [8.656, 5.58, 6.227], [7.546, 8.821, 15.39], [0.212, 9.227, 6.627], [0.134, 1.317, 15.279], [4.4, 2.756, 8.603], [8.214, 5.821, 10.508], [8.275, 7.118, 6.708], [8.755, 7.19, 9.8], [1.391, 9.147, 10.622], [4.267, 8.167, 5.264], [3.259, 9.254, 6.014], [3.869, 7.798, 8.383], [1.657, 8.867, 5.903], [5.261, 3.991, 6.018], [8.811, 4.272, 12.555], [9.956, 5.041, 15.236], [10.103, 7.549, 15.906], [4.216, 2.88, 5.393], [3.791, 9.661, 11.426], [4.98, 1.802, 13.867], [7.448, 7.334, 14.68], [3.676, 3.119, 10.007], [1.594, 2.156, 5.786], [10.28, 0.24, 6.14], [2.362, 7.375, 8.811], [4.747, 7.874, 9.737], [1.73, 9.915, 13.085], [8.092, 7.309, 8.328], [8.401, 1.484, 9.252], [2.229, 1.206, 11.166], [7.212, 3.233, 10.766], [3.715, 9.208, 7.585], [8.489, 4.277, 10.985], [8.355, 8.59, 10.513], [5.203, 6.975, 5.943], [7.546, 6.048, 15.681], [8.313, 3.641, 7.912], [6.504, 2.41, 14.037], [7.447, 9.556, 11.437], [0.012, 2.103, 7.937], [10.385, 7.122, 9.745], [4.516, 6.73, 7.383], [3.172, 1.799, 6.064], [5.078, 5.465, 5.318], [3.427, 1.845, 7.674], [2.503, 7.467, 16.707], [9.715, 3.643, 10.092], [3.462, 0.288, 5.507], [4.916, 3.97, 7.63], [6.797, 0.438, 10.861], [8.251, 9.983, 12.754], [9.313, 2.744, 8.805], [4.436, 7.126, 13.862], [0.502, 9.185, 8.245], [6.155, 8.65, 11.809], [4.031, 4.102, 20.72], [1.554, 2.347, 22.478], [4.363, 5.852, 22.532], [9.613, 2.345, 22.533], [1.554, 5.849, 22.479], [5.308, 0.993, 16.73], [9.07, 5.683, 17.163], [2.92, 9.349, 21.005], [6.803, 9.35, 22.477], [5.508, 7.598, 22.107], [0.257, 4.094, 22.108], [4.031, 0.6, 20.721], [1.503, 7.6, 20.52], [0.256, 7.595, 22.107], [5.263, 0.229, 14.364], [7.969, 0.531, 16.873], [0.259, 0.595, 22.108], [8.171, 9.348, 21.005], [3.866, 5.856, 14.74], [2.778, 5.905, 18.831], [9.283, 0.596, 20.72], [4.049, 2.592, 16.943], [6.753, 7.595, 20.52], [2.512, 2.321, 18.581], [1.554, 9.347, 22.478], [10.166, 3.815, 17.83], [6.805, 5.85, 22.48], [7.773, 3.882, 16.805], [2.7, 9.307, 18.958], [6.433, 4.196, 18.425], [5.413, 5.989, 18.546], [5.329, 2.471, 18.672], [1.522, 7.667, 18.377], [1.472, 4.328, 18.377], [2.92, 5.851, 21.006], [5.506, 0.598, 22.108], [4.362, 9.348, 22.532], [6.801, 2.347, 22.477], [4.59, 9.64, 16.101], [9.039, 9.218, 16.94], [9.614, 5.846, 22.53], [1.503, 4.098, 20.522], [5.252, 7.654, 16.636], [8.17, 2.345, 21.006], [8.171, 5.846, 21.005], [4.36, 2.352, 22.533], [7.886, 9.52, 18.87], [0.285, 6.106, 18.236], [0.293, 1.362, 16.996], [9.281, 4.094, 20.721], [7.915, 2.282, 18.919], [2.92, 2.35, 21.005], [6.753, 0.597, 20.521], [8.774, 7.028, 13.738], [5.506, 4.099, 22.109], [8.974, 2.362, 17.251], [6.751, 4.1, 20.522], [10.226, 10.228, 15.196], [1.503, 0.6, 20.52], [9.282, 7.597, 20.718], [6.427, 7.755, 18.403], [7.99, 5.503, 18.9], [0.301, 9.317, 17.996], [6.486, 0.667, 18.411], [3.959, 2.58, 14.9], [4.032, 7.6, 20.719], [9.613, 9.346, 22.532], [1.703, 0.374, 18.215], [1.247, 2.197, 14.64], [4.017, 6.041, 16.877], [5.375, 9.492, 18.213], [2.545, 4.275, 16.693], [1.549, 8.728, 14.742], [7.591, 0.432, 14.432], [5.118, 4.238, 16.807], [2.101, 4.203, 14.243], [2.784, -0.032, 16.553], [7.922, 4.068, 14.396], [9.15, 2.122, 15.124], [4.462, 1.962, 12.354], [8.246, 7.527, 17.608]]}, "notes_on_the_results": {"known_limit": "Where our DFT code holds a lanthanide's 4f shell in the core, it uses pslibrary's PAW files with an added f projector. That projector was set by agreement with VASP, so a repeat in VASP isn't wholly independent. "}, "run_times": ["melt and quench of 2 cells with the learned potential PET-MAD, 64 runs (154 atoms): 2,453 to 8,651 s each on 4 vCPUs (AMD EPYC, Intel Xeon).", "r²SCAN relaxation in our DFT code, 128 runs (154 atoms): 119 to 1,497 s each on 16 vCPUs (AMD EPYC, Intel Xeon).", "HSE06 single point in our DFT code, 4 runs (154 atoms): 420 to 805 s each on 16 vCPUs (AMD EPYC, Intel Xeon)."]}